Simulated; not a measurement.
{"material": "amorphous La₀.₇Al₀.₃O₁.₅ on monolayer WS₂", "family": "amorphous insulators on monolayer channels", "design": {"channel": "WS2", "host": "La", "guest": "Al", "share": 0.3, "nitrogen": 0}, "what": "one periodic stack of amorphous La₀.₇Al₀.₃O₁.₅ and monolayer WS₂, with two interfaces", "formula": "Al13La31W12H8O70S24", "method": "A stack is periodic, with one perfect trigonal prismatic sheet of 12 formula units between the two faces of a film of the insulator. The film was melted and quenched alone by the learned potential PET-MAD, with every mass set to 25 u, and four hydrogens on each face, which extra anions balance (two H₂O in an oxide). Restraints kept it within 21 Å, the anions apart, and each hydrogen on an anion near its face. That potential, with D3's dispersion, laid the sheet on the film and set the stack's height. Then r²SCAN+rVV10 relaxed its atoms for up to about eight steps at Γ, and r²SCAN at one other k-point lined up the sheet and the film's middle by the potentials at their atoms. The insulator's edges are medians over 6 cells of the glass alone, which PET-MAD quenched and r²SCAN relaxed. They are from PBE0 with 1/ε∞ of exact exchange, in one snapshot of PET-MAD's zero-point and 300 K vibrations. The sheet is cut from the 2H crystal, as r²SCAN+rVV10 relaxes that. Its edges are the free sheet's in HSE06, each moved as spin–orbit coupling moves r²SCAN's. The code is our DFT code, but for the crystal, the spin–orbit shifts and the glass's ε∞, which are VASP's.", "check_against_measurements": {"summary": "This method failed its check, against 20 barriers for holes by photoemission on MoS₂ and WS₂ of one or more layers. A change of insulator was 1.31 eV off (root mean square), where 0.5 was allowed and predicting no change gives 1.28. The values were 1.0 eV off, and the worst, one each of TiO₂ and ZnO, 2.5 eV. Three changes of channel on silica were 0.95 eV off, against 0.57. Six conduction edges by internal photoemission were from 0.4 eV too low to 1.4 eV too high. These figures are from before hydrogen was tethered to the anions in the melt. The channel's gap, which the barrier for electrons subtracts, is unchecked, as are the density, the permittivity and the bonds.", "properties": {}}, "caveats": ["The barriers rest on the dipoles of the film's faces, which the potential and the assumed amount of hydrogen set, and the standard errors leave that out. The potential feels no long-range field, and nothing keeps a film unpolarised. So a stack's barriers are for the film's middle, between faces whose own can differ by 2 eV. An insulator that is grown on a sheet may meet it quite differently, and its screening of the sheet's gap isn't included.", "A stack has a gap if r²SCAN gives it over 0.3 eV at its one k-point. The others are averaged in, and the mean is unsound if they are the majority.", "By our own rule, a cell is partly crystallised if its cations' strongest Bragg peak is over half a perfect crystal's. Glassy ones have 0.15 to 0.4 of it, and some lie between.", "The hybrid's gaps of these glasses can miss those of real films by about 2 eV either way. Silica's is 9.9 eV against a measured 8.9 (Afanas'ev and Stesmans, 2000).", "The quick quench leaves defects in some films, such as molecules of water, or silicon with under four anions."], "this_stack": {"electron_barrier_ev": 2.619, "hole_barrier_ev": 0.799, "r2scan_gap_at_one_k_point_ev": 1.775}, "mean_of_all_stacks": {"electron_barrier_ev": 3.271, "hole_barrier_ev": 0.147, "percent_with_a_gap": 100.0}, "partly_crystallised": false, "strongest_bragg_peak_of_the_cations": 0.222, "closest_pair_across_without_hydrogen": {"atoms": "S–O", "angstrom": 2.66}, "hydrogens_on_no_anion": 0, "oxygens_with_two_or_more_hydrogens": 0, "quench_ps": 15.6, "structure_from_learned_potential": {"lattice_angstrom": [[10.97, 0.0, 0.0], [-5.485, 9.5, 0.0], [0.0, 0.0, 27.17]], "sites_fractional": [["W", 0.1667, 0.6714, 0.0677], ["S", 0.8344, 0.3377, 0.0094], ["S", 0.8337, 0.3384, 0.1247], ["W", 0.3334, 0.0043, 0.0683], ["S", 0.0002, 0.6721, 0.0096], ["S", 0.9992, 0.6707, 0.1249], ["W", 0.167, 0.172, 0.0684], ["S", 0.8328, 0.8374, 0.0114], ["S", 0.8312, 0.8364, 0.1232], ["W", 0.3336, 0.505, 0.0681], ["S", 0.0027, 0.173, 0.0105], ["S", 0.9994, 0.1713, 0.1253], ["W", 0.4992, 0.8372, 0.0671], ["S", 0.1673, 0.5046, 0.0104], ["S", 0.1662, 0.5046, 0.1255], ["W", 0.5004, 0.3383, 0.0682], ["S", 0.167, 0.0057, 0.0107], ["S", 0.1655, 0.0039, 0.1254], ["W", 0.6643, 0.6682, 0.0673], ["S", 0.3332, 0.3378, 0.0108], ["S", 0.3336, 0.3387, 0.1257], ["W", 0.835, 0.0066, 0.0669], ["S", 0.4995, 0.6706, 0.0099], ["S", 0.5007, 0.6729, 0.1254], ["W", 0.6669, 0.173, 0.067], ["S", 0.3332, 0.8387, 0.0101], ["S", 0.334, 0.8377, 0.1255], ["W", 0.8329, 0.5043, 0.067], ["S", 0.4986, 0.1709, 0.0105], ["S", 0.5007, 0.1715, 0.1261], ["W", 0.0008, 0.8371, 0.0677], ["S", 0.6654, 0.503, 0.0097], ["S", 0.6678, 0.5054, 0.125], ["W", 0.0005, 0.3382, 0.0677], ["S", 0.667, 0.005, 0.0096], ["S", 0.6675, 0.0062, 0.1224], ["Al", 0.3581, 0.8983, 0.3601], ["O", 0.8019, 0.63, 0.588], ["La", 0.2706, 0.8717, 0.693], ["Al", 0.6752, 0.0394, 0.5412], ["O", 0.6916, 0.2357, 0.8198], ["O", 0.5027, 0.4853, 0.7273], ["Al", 0.8973, 0.0183, 0.353], ["O", 0.6939, 0.6426, 0.4534], ["O", 0.0693, 0.6234, 0.7133], ["O", 0.215, 0.8851, 0.3988], ["La", 0.6604, 0.5898, 0.3301], ["O", 0.0639, 0.0341, 0.4555], ["La", 0.075, 0.0327, 0.645], ["La", 0.6468, 0.8238, 0.4313], ["O", 0.621, 0.9353, 0.228], ["La", 0.3234, 0.1324, 0.4242], ["O", 0.4937, 0.3587, 0.2983], ["O", 0.9378, 0.4839, 0.5563], ["La", 0.5387, 0.1762, 0.2824], ["O", 0.7289, 0.2181, 0.5371], ["La", 0.4224, 0.4607, 0.4882], ["O", 0.857, 0.0257, 0.9236], ["O", 0.7386, 0.2805, 0.3241], ["La", 0.6621, 0.1595, 0.4026], ["O", 0.0134, 0.6766, 0.4751], ["La", 0.4829, 0.6272, 0.6674], ["O", 0.626, 0.8445, 0.7327], ["O", 0.4911, 0.0819, 0.7146], ["O", 0.2279, 0.398, 0.7681], ["O", 0.243, 0.4873, 0.6524], ["O", 0.4923, 0.6868, 0.5718], ["La", 0.4436, 0.2579, 0.691], ["La", 0.7365, 0.6613, 0.8171], ["O", 0.1522, 0.427, 0.3757], ["La", 0.1468, 0.4591, 0.5753], ["La", 0.8651, 0.6268, 0.6887], ["O", 0.4442, 0.1054, 0.3579], ["La", 0.7852, 0.4584, 0.4826], ["Al", 0.3987, 0.4168, 0.7807], ["O", 0.0799, 0.1238, 0.3546], ["O", 0.4304, 0.8397, 0.6438], ["O", 0.4814, 0.9154, 0.41], ["O", 0.3324, 0.0311, 0.8888], ["Al", 0.8205, 0.3283, 0.5885], ["O", 0.1241, 0.9226, 0.8324], ["O", 0.3071, 0.8355, 0.7757], ["La", 0.9727, 0.7992, 0.4149], ["O", 0.4182, 0.9209, 0.2968], ["O", 0.8759, 0.7893, 0.7442], ["O", 0.5519, 0.2369, 0.4569], ["O", 0.8229, 0.0732, 0.3985], ["O", 0.3174, 0.1112, 0.6207], ["O", 0.9823, 0.4089, 0.7929], ["O", 0.3712, 0.2447, 0.785], ["O", 0.4403, 0.5858, 0.3436], ["La", 0.9551, 0.9049, 0.9059], ["O", 0.1807, 0.3966, 0.5002], ["Al", 0.4216, 0.7997, 0.5809], ["O", 0.8119, 0.5216, 0.7728], ["O", 0.2884, 0.2138, 0.515], ["O", 0.0569, 0.2321, 0.8416], ["O", 0.2213, 0.4717, 0.2633], ["O", 0.9279, 0.6646, 0.8718], ["O", 0.217, 0.5818, 0.8392], ["O", 0.6409, 0.7335, 0.2731], ["O", 0.5173, 0.4573, 0.6307], ["O", 0.2015, 0.0577, 0.7121], ["O", 0.8094, 0.8364, 0.3649], ["La", 0.4465, 0.7434, 0.8074], ["O", 0.4937, 0.555, 0.8224], ["La", 0.0797, 0.671, 0.806], ["O", 0.6837, 0.3377, 0.6199], ["O", 0.5862, 0.4107, 0.5342], ["La", 0.0516, 0.2496, 0.4375], ["La", 0.7477, 0.8149, 0.5706], ["La", 0.09, 0.0834, 0.7845], ["O", 0.0111, 0.9529, 0.5593], ["Al", 0.648, 0.4666, 0.5937], ["Al", 0.804, 0.357, 0.7776], ["La", 0.2857, 0.7881, 0.4699], ["O", 0.8643, 0.9253, 0.8292], ["O", 0.8001, 0.2903, 0.718], ["La", 0.6767, 0.0645, 0.6817], ["Al", 0.7527, 0.8986, 0.2492], ["O", 0.244, 0.7046, 0.5584], ["La", 0.4549, 0.0821, 0.813], ["O", 0.9142, 0.9405, 0.2255], ["O", 0.9393, 0.3036, 0.6241], ["O", 0.5554, 0.9429, 0.845], ["La", 0.9637, 0.4676, 0.3479], ["O", 0.8726, 0.6064, 0.3588], ["La", 0.0449, 0.7393, 0.5631], ["La", 0.799, 0.0933, 0.8578], ["O", 0.3265, 0.3396, 0.4127], ["Al", 0.1373, 0.0438, 0.5137], ["La", 0.0491, 0.3949, 0.705], ["Al", 0.1283, 0.404, 0.8199], ["Al", 0.3143, 0.5867, 0.3845], ["Al", 0.7959, 0.8769, 0.7166], ["O", 0.7683, 0.8007, 0.6566], ["O", 0.733, 0.9553, 0.5009], ["La", 0.2745, 0.3307, 0.3246], ["O", 0.4865, 0.9437, 0.5377], ["O", 0.7128, 0.0012, 0.5998], ["O", 0.2366, 0.9542, 0.5084], ["O", 0.8823, 0.3661, 0.423], ["La", 0.4519, 0.1558, 0.551], ["La", 0.416, 0.7219, 0.2739], ["O", 0.2731, 0.7034, 0.3539], ["O", 0.0597, 0.8145, 0.6455], ["O", 0.7262, 0.7003, 0.904], ["O", 0.391, 0.6418, 0.4431], ["O", 0.8452, 0.0462, 0.293], ["O", 0.9198, 0.0606, 0.7113], ["H", 0.9306, 0.9002, 0.1967], ["H", 0.6245, 0.9614, 0.1936], ["H", 0.9307, 0.0958, 0.2737], ["H", 0.1891, 0.4413, 0.23], ["H", 0.6469, 0.6988, 0.9196], ["H", 0.3529, 0.9841, 0.9147], ["H", 0.8751, 0.5957, 0.8968], ["H", 0.204, 0.9553, 0.8575]]}, "structure_after_r2scan": {"lattice_angstrom": [[10.97, 0.0, 0.0], [-5.485, 9.5, 0.0], [0.0, 0.0, 27.17]], "sites_fractional": [["W", 0.1194, 0.6845, 0.0648], ["S", 0.7865, 0.3517, 0.007], ["S", 0.7846, 0.3505, 0.1225], ["W", 0.2864, 0.0175, 0.0644], ["S", 0.9519, 0.6837, 0.007], ["S", 0.9522, 0.6845, 0.1225], ["W", 0.1176, 0.1848, 0.0648], ["S", 0.7837, 0.85, 0.0073], ["S", 0.7847, 0.8502, 0.1219], ["W", 0.285, 0.5173, 0.0647], ["S", 0.9519, 0.1849, 0.0069], ["S", 0.9518, 0.1836, 0.1232], ["W", 0.4521, 0.8503, 0.0641], ["S", 0.1184, 0.5171, 0.007], ["S", 0.1193, 0.518, 0.1228], ["W", 0.4518, 0.3501, 0.0651], ["S", 0.1193, 0.0188, 0.007], ["S", 0.1194, 0.0179, 0.122], ["W", 0.6182, 0.6828, 0.0649], ["S", 0.2854, 0.3508, 0.0071], ["S", 0.2849, 0.3508, 0.1227], ["W", 0.7867, 0.0183, 0.0643], ["S", 0.452, 0.683, 0.0066], ["S", 0.4513, 0.6838, 0.1224], ["W", 0.6185, 0.1849, 0.0642], ["S", 0.2853, 0.8504, 0.0065], ["S", 0.2866, 0.8512, 0.1223], ["W", 0.7847, 0.5175, 0.0649], ["S", 0.452, 0.1847, 0.0065], ["S", 0.4522, 0.1833, 0.1226], ["W", 0.9514, 0.8507, 0.0647], ["S", 0.6176, 0.5159, 0.0071], ["S", 0.6185, 0.517, 0.123], ["W", 0.9526, 0.3506, 0.0653], ["S", 0.62, 0.0181, 0.0063], ["S", 0.6186, 0.0188, 0.1211], ["Al", 0.3831, 0.8993, 0.3603], ["O", 0.8313, 0.6315, 0.589], ["La", 0.2861, 0.8727, 0.6944], ["Al", 0.697, 0.0352, 0.5391], ["O", 0.7001, 0.2266, 0.8165], ["O", 0.5134, 0.4923, 0.7361], ["Al", 0.9085, 0.0131, 0.352], ["O", 0.6776, 0.6102, 0.4384], ["O", 0.0841, 0.6228, 0.7124], ["O", 0.2411, 0.8881, 0.3995], ["La", 0.6701, 0.5729, 0.3437], ["O", 0.0858, 0.0339, 0.4557], ["La", 0.0991, 0.0436, 0.6463], ["La", 0.6613, 0.8208, 0.4301], ["O", 0.6367, 0.8797, 0.2184], ["La", 0.3454, 0.1355, 0.4246], ["O", 0.498, 0.347, 0.3038], ["O", 0.9612, 0.4824, 0.5553], ["La", 0.5521, 0.1772, 0.2838], ["O", 0.7626, 0.215, 0.5307], ["La", 0.4433, 0.4582, 0.4855], ["O", 0.8695, 0.0251, 0.9267], ["O", 0.7635, 0.2783, 0.3208], ["La", 0.6854, 0.1629, 0.4014], ["O", 0.0204, 0.6825, 0.4764], ["La", 0.505, 0.6298, 0.6716], ["O", 0.6423, 0.8362, 0.7358], ["O", 0.5063, 0.0831, 0.7168], ["O", 0.2308, 0.3918, 0.7708], ["O", 0.268, 0.4741, 0.6543], ["O", 0.5147, 0.6865, 0.577], ["La", 0.465, 0.2639, 0.6959], ["La", 0.729, 0.6462, 0.8121], ["O", 0.1662, 0.427, 0.3778], ["La", 0.1743, 0.4628, 0.5762], ["La", 0.8787, 0.6338, 0.6867], ["O", 0.4648, 0.1005, 0.3586], ["La", 0.8096, 0.4571, 0.4822], ["Al", 0.3999, 0.4136, 0.7864], ["O", 0.0896, 0.1208, 0.352], ["O", 0.4518, 0.8446, 0.6457], ["O", 0.5061, 0.9153, 0.41], ["O", 0.3496, 0.0264, 0.8953], ["Al", 0.8464, 0.3197, 0.5845], ["O", 0.1339, 0.9267, 0.8388], ["O", 0.3148, 0.8355, 0.7784], ["La", 0.0019, 0.8056, 0.4117], ["O", 0.4484, 0.9205, 0.297], ["O", 0.8967, 0.792, 0.747], ["O", 0.5741, 0.2419, 0.4564], ["O", 0.8378, 0.0695, 0.3984], ["O", 0.3465, 0.141, 0.6224], ["O", 0.9881, 0.4089, 0.7914], ["O", 0.3774, 0.2436, 0.7905], ["O", 0.45, 0.5803, 0.3464], ["La", 0.9462, 0.8841, 0.9039], ["O", 0.1973, 0.3876, 0.5021], ["Al", 0.4464, 0.803, 0.5828], ["O", 0.8094, 0.5113, 0.769], ["O", 0.3135, 0.2131, 0.5131], ["O", 0.0569, 0.2302, 0.8432], ["O", 0.2143, 0.4764, 0.2692], ["O", 0.9227, 0.6516, 0.8681], ["O", 0.2162, 0.5784, 0.8408], ["O", 0.6554, 0.7078, 0.2783], ["O", 0.5932, 0.484, 0.6453], ["O", 0.221, 0.0617, 0.7145], ["O", 0.8276, 0.834, 0.3661], ["La", 0.4482, 0.737, 0.8114], ["O", 0.4889, 0.5472, 0.8301], ["La", 0.0821, 0.6686, 0.804], ["O", 0.6999, 0.3194, 0.6123], ["O", 0.6042, 0.4202, 0.5371], ["La", 0.0661, 0.2474, 0.4388], ["La", 0.7705, 0.816, 0.5745], ["La", 0.105, 0.0872, 0.7869], ["O", 0.0339, 0.9606, 0.5608], ["Al", 0.6792, 0.4661, 0.5953], ["Al", 0.8107, 0.3513, 0.7743], ["La", 0.3123, 0.7952, 0.4715], ["O", 0.8615, 0.9165, 0.8309], ["O", 0.8127, 0.2893, 0.7145], ["La", 0.6903, 0.062, 0.6819], ["Al", 0.7699, 0.8626, 0.2496], ["O", 0.2692, 0.7081, 0.5599], ["La", 0.4591, 0.0769, 0.8152], ["O", 0.9294, 0.8991, 0.2251], ["O", 0.9656, 0.3005, 0.6221], ["O", 0.5579, 0.938, 0.8494], ["La", 0.9893, 0.4692, 0.3452], ["O", 0.8984, 0.6072, 0.3592], ["La", 0.0688, 0.7426, 0.5636], ["La", 0.8029, 0.0877, 0.858], ["O", 0.3365, 0.335, 0.4114], ["Al", 0.1586, 0.0452, 0.5142], ["La", 0.0638, 0.3926, 0.7043], ["Al", 0.1283, 0.4011, 0.821], ["Al", 0.3271, 0.5852, 0.3868], ["Al", 0.8178, 0.8828, 0.7205], ["O", 0.7987, 0.816, 0.6593], ["O", 0.7492, 0.9395, 0.5018], ["La", 0.2812, 0.3276, 0.3244], ["O", 0.5085, 0.9434, 0.5375], ["O", 0.7303, 0.0038, 0.5995], ["O", 0.2569, 0.9544, 0.5111], ["O", 0.9018, 0.3664, 0.4223], ["La", 0.4758, 0.1612, 0.5521], ["La", 0.4379, 0.7137, 0.2784], ["O", 0.2911, 0.7043, 0.3553], ["O", 0.0839, 0.8251, 0.6456], ["O", 0.7191, 0.677, 0.9032], ["O", 0.403, 0.6414, 0.4454], ["O", 0.8344, 0.013, 0.2921], ["O", 0.9383, 0.067, 0.7164], ["H", 0.9389, 0.8392, 0.2016], ["H", 0.6503, 0.9514, 0.1951], ["H", 0.8703, 0.1032, 0.2763], ["H", 0.1779, 0.4457, 0.2364], ["H", 0.6271, 0.6616, 0.9115], ["H", 0.372, 0.9626, 0.9118], ["H", 0.8608, 0.5802, 0.8909], ["H", 0.2135, 0.957, 0.8636]]}, "definitions": "The barrier for holes is the channel's valence edge less the insulator's, and that for electrons is the insulator's conduction edge less the channel's. By our own rule, the glass's valence edge passes over one filled level for every 20 anions, which in oxides usually puts it 0.2 to 0.7 eV under the highest, and with nitrogen can put it further. Its conduction edge passes over up to as many empty levels that are spread over fewer than ten atoms.", "run_times": ["r²SCAN and HSE06 on the channel in our DFT code, 2 runs (3 to 12 atoms): 22 to 28 s each on 16 vCPUs (AMD EPYC, Intel Xeon).", "melt, quench and vibrations of the glass with PET-MAD, 6 runs (100 atoms): 1,392 to 1,941 s each on 4 vCPUs (AMD EPYC).", "r²SCAN relaxation of the glass in our DFT code, 6 runs (100 atoms): 110 to 1,092 s each on 16 vCPUs (AMD EPYC, Intel Xeon).", "levels of the glass in our DFT code, once with HSE06 and twice with dielectric-dependent PBE0, 6 runs (100 atoms): 223 to 820 s each on 16 vCPUs (AMD EPYC, Intel Xeon).", "melt and quench of the film with PET-MAD, 16 runs (122 atoms): 1,803 to 2,709 s each on 4 vCPUs (AMD EPYC).", "relaxation of the sheet on the film with PET-MAD and D3, 16 runs (158 atoms): 371 to 807 s each on 4 vCPUs (AMD EPYC).", "r²SCAN+rVV10 relaxation of the stack in our DFT code, 16 runs (158 atoms): 86 to 162 s each on 16 vCPUs (AMD EPYC)."]}